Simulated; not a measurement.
{"formula": "U3TiSb5", "space_group": "P6_3/mcm", "property": "Mössbauer parameters", "of": {"nucleus": "121Sb"}, "method": {"name": "r²SCAN+rVV10", "program": "dft", "known_error": "These runs use the DFT code's usual PAW data, as the ground state did."}, "notes": ["The parameters are for atoms at rest. Velocities are for the γ ray of 37.13 keV. The coupling is eQVzz, for the ground level's tabulated quadrupole moment Q of −543 mb (Stone, IAEA, INDC(NDS)-0833, 2021). A site's number counts its element's sites in the structure's order.", "The hyperfine field rests on the calculated magnetic order, leaves out its orbital and dipolar parts, and isn't given as a value. At Sb in Pd₂MnSb it was 15% too large (Phys. Rev. C 13, OSTI 7362589).", "Spin–orbit coupling is left out, which can move the gradients at and beside U and Sb. In our tests it moved some heavy elements' by next to nothing, and Bi's in Bi₂Se₃ by over half.", "The gradients are those of the magnetic state, whose order, uneven filling of the orbitals or slight distortion can give a site a gradient or an asymmetry that the structure's symmetry forbids.", "The remaining notes are on the crystal's structure and ground state.", "A partly filled 5f shell has several states in r²SCAN, and a calculation can end in one that is up to 0.1 eV per atom above the lowest, with another gap and another ranking of the magnetic orders. In our tests, r²SCAN's volumes for metals with moments on uranium ran from 4% too small to 7% too large.", "DFT can miss strong correlation in the 5f bands of uranium, so the real states at the Fermi level may be quite different.", "r²SCAN+rVV10 can give a metal moments that are too large, or that the real one lacks, and can choose the wrong order."], "caution": "The crystal's structure or ground state is in some doubt; see the notes after the results.", "structure": {"cell": {"a": 9.236, "c": 6.137}, "sites": [["U", "6g", 0.3869, 0, 0.25], ["Ti", "2b", 0, 0, 0], ["Sb", "4d", "1/3", "2/3", 0], ["Sb", "6g", 0.7406, 0, 0.25]], "relaxed_in": "r²SCAN+rVV10", "starting_structure": "a calculated one from the Materials Project"}, "values": {"sites": {"Sb1": {"isomer_shift_mm_per_s": 0.34, "quadrupole_coupling_mm_per_s": -12.19, "Vzz_1e21_V_per_m2": 27.8, "asymmetry": 0, "Vzz_axis": "along c (towards a neighbouring Sb)", "contact_hyperfine_field_T": null}, "Sb2": {"isomer_shift_mm_per_s": 0.97, "quadrupole_coupling_mm_per_s": -2.5, "Vzz_1e21_V_per_m2": 5.7, "asymmetry": 0.28, "Vzz_axis": "along c", "contact_hyperfine_field_T": null}}, "mean_isomer_shift_mm_per_s": 0.72}, "ground_state": {"method": "r²SCAN+rVV10", "program": "dft", "energy_above_hull_meV_per_atom": 0, "magnetic_order": "ferromagnetic", "kind_of_order_is_decided_in_this_method": false}, "notes_on_the_results": {"notes": ["At Sb1 the calculation gives a contact hyperfine field of −32.8 T, counted as positive along the crystal's net spin moment.", "At Sb2 the calculation gives a contact hyperfine field of −22.7 T, counted as positive along the crystal's net spin moment.", "The isomer shift is against InSb, from the density at the nucleus by a straight line that is fitted to the measured shifts of 16 sites. How well it ranks similar crystals hasn't been tested.", "The remaining notes are on the crystal's structure and ground state.", "The ground state's moments on uranium are the spins alone, without the orbital moments that spin–orbit coupling brings. The real moments on uranium, and their order, may be quite different, and in many such metals they vanish.", "The magnetic order is undecided, since the lowest states are too close to rank with confidence."]}, "run_times": {"this_property": ["r²SCAN+rVV10 single point with electric field gradients (18 atoms, 539 k-points, spin-polarised): 5.0 min on 16 vCPUs (Intel Xeon).", "r²SCAN+rVV10 single point with electric field gradients on a coarser k-mesh as a check, 2 runs (18 atoms, 288 k-points, spin-polarised): 4.8 to 6.4 min each on 4 vCPUs (Intel Xeon).", "Together these used 2.1 vCPU-hours."]}}